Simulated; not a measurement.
{"formula": "TaMnRuPt", "space_group": "Pmmm", "property": "orbital make-up of the electronic states", "method": {"name": "r²SCAN, with Löwdin's projections of the states", "program": "our DFT code", "known_error": "In our tests on 61 crystals, our DFT code and VASP agreed within 0.05 eV on a centre and 1 point on a share nine times in ten, but another choice of orbitals often changes a share by 10 to 60% of itself, and typically moves a centre by 0.1 eV, or by 0.3 for an early metal's d and 0.7 for a metal's p."}, "notes": ["Our DFT code projects the states on free atoms' orbitals, made orthogonal by Löwdin's method, and our own script averages over energy, so counts and shares are approximate.", "A shell's centre is the mean energy of the middle 80% of its filled states, over all its element's atoms, and its marks are the means around their 10% and 90% points. Its count includes its share of the bonds, so a formally empty shell has one too.", "Energies are from the Fermi level, and states are counted down to −12 eV, or −17 for Ta 5d. A shell may have gaps between its marks, so its centre is a mean and needn't be a level. Weight in a distant band can pull a mark far out, and the centre too.", "Densities of states are of both spins, and are converged to about 5%, except beside narrow peaks and in dips. Those at the Fermi level are averaged over about 0.1 eV, so beside a steep edge they take in its tail.", "The rest of the states lies in shells that aren't named, such as most elements' outer s, or in no orbital, as between the atoms. Most metals' empty p shells aren't projected on, so their neighbours' counts and shares take in part of that weight.", "These states are calculated without spin–orbit coupling, which would split Pt 5d and Ta 5d.", "The remaining notes are on the crystal's structure and ground state.", "r²SCAN can give a metal moments that are too large, or that the real one lacks, and can choose the wrong order."], "caution": "The crystal's structure or ground state is in some doubt; see the notes after the results.", "structure": {"cell": {"a": 3.641, "b": 3.923, "c": 4.191}, "sites": [["Ta", "1a", 0, 0, 0], ["Mn", "1g", 0, 0.5, 0.5], ["Ru", "1f", 0.5, 0.5, 0], ["Pt", "1d", 0.5, 0, 0.5]], "relaxed_in": "r²SCAN", "starting_structure": "a calculated one from the Alexandria database"}, "values": {"filled_shells": {"Ta 5d": {"electrons_per_atom": 3.9, "centre_eV": -3.52, "lower_mark_eV": -6.0, "upper_mark_eV": -0.9}, "Mn 3d": {"electrons_per_atom": 5.5, "centre_eV": -3.08, "lower_mark_eV": -5.3, "upper_mark_eV": -1.1}, "Ru 4d": {"electrons_per_atom": 7.4, "centre_eV": -2.86, "lower_mark_eV": -5.5, "upper_mark_eV": -1.0}, "Pt 5d": {"electrons_per_atom": 8.9, "centre_eV": -4.47, "lower_mark_eV": -6.0, "upper_mark_eV": -2.0}}, "states_at_the_fermi_level_per_eV_per_atom": 0.52, "mean_states_per_eV_per_atom_in_ranges_from_the_fermi_level": {"−1.5 to 0 eV": 0.64, "−0.3 to 0 eV": 0.38, "0 to 0.3 eV": 0.59, "0 to 1.5 eV": 0.82}, "shares_at_the_fermi_level_percent": {"Ta 5d": 33, "Mn 3d": 28, "Ru 4d": 16, "Pt 5d": 11, "the rest": 11}, "states_at_the_fermi_level_per_eV_per_atom_of_its_element": {"Ta 5d": 0.69, "Mn 3d": 0.59, "Ru 4d": 0.34, "Pt 5d": 0.22}}, "ground_state": {"method": "r²SCAN", "program": "our DFT code", "energy_above_hull_meV_per_atom": 86, "magnetic_order": "antiferromagnetic"}, "notes_on_the_results": {"notes": ["Within 1.5 eV of the Fermi level the density of states, per eV and atom and averaged over about 0.1 eV, is highest (1.14) at +1.30 eV. Within 1.5 eV of the Fermi level it is lowest (0.35) at −0.20 eV.", "The remaining notes are on the crystal's structure and ground state.", "In its magnetic order, a distortion shifts atoms by up to 0.02 Å, which is averaged out in the structure that is given."]}, "run_times": {"this_property": ["Our DFT code, r²SCAN single point with density of states (16 atoms, 270 k-points, 1,224-point k-mesh for the density of states, spin-polarised): 2.8 min on 16 vCPUs (AMD EPYC)."]}}